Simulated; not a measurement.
{"formula": "RhPdP", "space_group": "P4/nmm", "property": "relaxed structure and formation energy", "method": {"name": "r²SCAN", "program": "dft", "known_error": "On compounds other than oxides and halides in our tests, it missed measured formation enthalpies by 0.06 eV per atom and volumes by 1.6% on average. Its competing phases and elements may have used any of our builds. Put on one zero, their energies agreed within 0.13 meV per atom in nine of ten, but about one magnetic run in fifty ended in another state."}, "notes": ["A learned potential took the relaxation's first steps, and DFT finished it. No distortion of lower symmetry was looked for, except any that an order of spins or orbitals brings, so the crystal may be unstable against one.", "The hull is built from a list of measured and predicted phases of these elements, in the same method. Most of those were relaxed by a learned potential and then loosely by DFT, which in a few left the potential's cell as it was.", "In our tests the cohesive energies of 22 transition metals missed by 0.4 eV per atom on average, and a compound carries its elements' errors in proportion.", "The states at the Fermi level are averaged over about 0.1 eV.", "The formation energy is relative to fcc Rh, fcc Pd (ferromagnetic in r²SCAN, unlike the real metal; the moments lower that metal by about 10 meV per Pd atom) and black P (measured enthalpies usually start from red P or else from white P, which lies higher)."], "values": {"formation_energy_eV_per_atom": -0.685, "energy_above_hull_meV_per_atom": 13, "cohesive_energy_eV_per_atom": 4.99, "band_gap_eV": 0.0, "states_at_fermi_level_per_eV_per_atom": 0.17, "unenhanced_sommerfeld_coefficient_mJ_per_K2_per_mol_of_atoms": 0.4, "density_g_per_cm3": 9.25, "volume_Å3_per_atom": 14.38, "magnetic_order": "none", "dimensions_of_bonding": 3, "is_polar": false, "nearest_neighbours_Å": {"Pd–P": 2.25, "Rh–P": 2.34}, "neighbours": {"Rh": "4 P at 2.34 Å, 4 Rh at 2.70 Å and 4 Pd at 3.00 Å [RhP₄ tetrahedron]", "Pd": "5 P (1 at 2.25 and 4 at 2.86 Å), 4 Rh at 3.00 Å and 4 Pd at 3.00 Å", "P": "5 Pd (1 at 2.25 and 4 at 2.86 Å) and 4 Rh at 2.34 Å"}, "lowest_mixture_of_other_formulas": [{"formula": "Pd3P", "space_group": "Pnma", "share_of_atoms": 0.444, "formation_energy_eV_per_atom": -0.509, "structure_is_from": "the Materials Project"}, {"formula": "Rh2P", "space_group": "Fm-3m", "share_of_atoms": 0.444, "formation_energy_eV_per_atom": -0.844, "structure_is_from": "the Materials Project"}, {"formula": "RhP2", "space_group": "P2_1/c", "share_of_atoms": 0.111, "formation_energy_eV_per_atom": -0.741, "structure_is_from": "the Materials Project"}], "energy_above_that_mixture_meV_per_atom": -1}, "structure": {"origin_choice": 2, "cell": {"a": 3.816, "c": 5.926}, "sites": [["Rh", "2a", 0.75, 0.25, 0], ["Pd", "2c", 0.25, 0.25, 0.39], ["P", "2c", 0.25, 0.25, 0.7701]], "relaxed_in": "r²SCAN", "before_relaxation": {"source": "a guess, made by putting other elements into another crystal's structure, and relaxing or resizing it with learned potentials", "space_group": "P4/nmm", "origin_choice": 2, "cell": {"a": 3.818, "c": 5.929}, "sites": [["Rh", "2a", 0.75, 0.25, 0], ["Pd", "2c", 0.25, 0.25, 0.3946], ["P", "2c", 0.25, 0.25, 0.7719]]}}, "notes_on_the_results": {"notes": ["Through its 4 P, Rh shares edges with 4 Rh and 4 Pd, and corners with 4 Rh (Rh–P–Rh 109°) and 12 Pd. Through its 5 P, Pd shares edges with 4 Rh and 8 Pd, and corners with 12 Rh and 4 Pd (Pd–P–Pd 141°).", "The crystal lies 13 meV per atom above another structure of this formula, one built by analogy with a form of NbRhP, in space group Pnma. That structure has a formation energy of −0.698 eV per atom and 13.8 Å³ per atom, and is listed with 12 atoms in its primitive cell. On its own mesh of k-points, that structure's gap is zero in r²SCAN.", "The relaxed crystal is itself among the listed phases, one built by analogy with a form of CoPdP.", "No lower state came from starting with parallel spins.", "Its electrons could fill whole bands, but these overlap the next by at least 1.05 eV."]}, "run_times": {"relaxation_and_ground_state": ["The learned potential PET-MAD, first guess at the structure, which DFT may not use (6 atoms): 12 s on 4 vCPUs (Intel Xeon).", "r²SCAN single point, 5 runs (6 atoms): from 7 s (384 k-points, light settings) to 13 s (972 k-points) on 4 vCPUs (Intel Xeon), summing to 49 s.", "r²SCAN relaxation (6 atoms, 490 k-points, 5 steps): 14 s on 4 vCPUs (Intel Xeon).", "r²SCAN single point with band energies (6 atoms, 500 k-points, bands at 224 k-points): 15 s on 4 vCPUs (Intel Xeon).", "Together these used 6.0 vCPU-minutes."]}}